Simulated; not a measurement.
{"subject": "A step of wet etching: the In–N bond of In(NH₂)₂(NH₃)–NHIn(NH₂)₂(NH₃), attacked in water by HF₂⁻, with 3 further water molecules", "context": "The cluster is a free molecule that stands for one site of InN, with no lattice to hold it. A metal starts with at most four neighbours here, fewer than it has in many solids, and so may react far more easily than its film. Its levels include its uptake of water, which is taken to be fast, so they aren't like for like with a nonmetal's. It can take up only the case's own few waters, which it shares with any second metal, so it may still have too few. The etchant is met in buffered and dilute HF. Clusters and etchants are crossed systematically, so this needn't be a workable etch, and one step's rate isn't a film's etch rate.", "cluster_smiles": "[NH2][In]([NH2])(<-[NH3])[NH:2][In:1]([NH2])([NH2])<-[NH3]", "etchant_smiles": "[F-:3].F", "numbered_atoms": "1 is the centre, 2 leaves it, and 3 or an atom like it attacks. Protons on N, O, S and halogens are free to move, so the names are of the starting forms.", "total_charge": -1, "method": {"search": "A learned potential (OrbMol-v2), with a correction for the solvent that we fitted to DFT, searched at random for the complexes, intermediates and saddles, with protons passing directly or by way of the other molecules. It kept only paths on which the named etchant breaks the named bond, though a water may bind the centre too, and which leave the cluster's other bonds whole. So an attack by another of the molecules, on another bond or on a capping group may be faster. It also left out structures with a further bridge to a metal, which can be much lower. Most of that search ran on a quicker network that we taught to copy the potential, which then refined the lowest. A second search tried more of the waters on each metal, and other ways of sharing them and their protons, at the minima and saddles of the likelier paths, and a third did so again at those that then seemed to decide the barrier. DFT converged those that seemed clearly lower, and ωB97M-V chose among them. B3LYP-D4 binds each of a metal's ligands about 10 kJ/mol more weakly than ωB97M-V. That, and its liking for H₃O⁺, were then allowed for in choosing those forms, the paths and the side wells. All structures are closed shells, so no path by way of radicals, or of the solid's own electrons and holes, was searched.", "structures_and_vibrations": "B3LYP-D4 in PySCF, in a C-PCM continuum of water with SMD's radii (but at least 2 Å for metals), then converged the lowest candidates, followed each saddle downhill to both its ends by relaxations in short steps, and gave the vibrations, by differences of its forces. Its basis is def2-SVP on H to F, and def2-TZVP on heavier atoms without the main groups' f functions, with diffuse functions on N, chalcogens and halogens. Every structure, vibration and energy here is from DFT or beyond. ", "energies": "Final energies are single points by PySCF, in the def2-TZVPD basis with density fitting, in SMD's continuum of water at 25 °C, with SMD18's radii for Br and I and at least 2 Å for each metal. Elements past Kr have def2's scalar-relativistic core potentials, and there is no other relativity, no spin–orbit coupling and no counterpoise correction. The second continuum is C-PCM, with 1.2 times the van der Waals radii (1.32 Å for H, and at least 2.4 Å for metals) and no surface tensions. The values in a vacuum are on the same structures. There most ions with two or more negative charges don't bind their last electrons, which only the basis holds in. CCSD(T) is a composite estimate of its basis limit in a vacuum, with ωB97M-V's solvation energy added: Hartree–Fock in quadruple zeta, MP2's correlation extrapolated from triple and quadruple zeta (both by PySCF), and Psi4's DLPNO-CCSD(T) less its local MP2 in triple zeta, with its normal cut-offs, but for a tight one on pairs and looser ones on triples. The bases are jun-cc-pV(n+d)Z for H, B to F and Al to Cl, cc-pwCVnZ for the d block, and aug-cc-pwCVnZ less its highest diffuse shell for the heavier p block, with core potentials from Cu on. The d block's outer cores and the heavier p block's d shells are correlated, and other cores are frozen. On 14 small reactions of ours, the local approximation was 0.014 eV (0.6% of their mean size) from canonical CCSD(T) on average, and at most 0.04 eV (3%), and bound every complex a little too weakly.", "charges_and_bond_orders": "Charges, Wiberg's bond orders (both in intrinsic atomic orbitals) and frontier levels are ωB97M-V's in SMD. Atoms are numbered by their lines in that point's own structure, and angles are in degrees.", "free_energies": "A free energy adds to each method's energy the zero-point and thermal terms of a rigid rotor and harmonic oscillator, with Grimme's free-rotor entropy for soft modes, at 1 mol/L. Each state is the lowest arrangement that was found for it, with no symmetry number or entropy of conformers, so values are for one bond. Changes of conformer and of hydrogen bonds, the moves of protons away from an intermediate's centre or within the reactants' and products' complexes, and a metal's uptake of water are all taken to be fast.", "barriers_and_rates": "The barrier is the largest rise in free energy along the path, from the separate reactants, their complex, or any intermediate that is reached before that rise's top. B3LYP-D4, with estimated thermal terms, judges which minima off the path are so reached. But where such a minimum seemed deep enough to raise the barrier, and its way in lay within about 30 kJ/mol of that top, ωB97M-V at 25 °C settles it for all methods. Every method's barrier is along the path that is lowest by ωB97M-V, which needn't be its own lowest. Rates are Eyring's, with no tunnelling or recrossing. The continuum is that of pure water at 25 °C at every temperature, which is a rough stand-in for a hot or concentrated bath, and its own entropy is counted in the energy. Bringing molecules together costs a gas's entropy here, so a barrier from the separate reactants probably grows too fast with temperature, by roughly 15 kJ/mol in 100 K, and these rates give no reliable activation energy."}, "known_errors": "These calculations missed their check against measurements, in every method. On 31 measured rates of molecules in water, ωB97M-V's barriers are 13 kJ/mol (17%) off on average, which is over a hundredfold in rate. It orders 49 of 53 clearly different pairs of molecules' rates rightly, but its differences are about as far off as the measured ones are large. Against 19 etch rates of Si, Ge and their compounds, each taken as one site's barrier, it's 27 kJ/mol (30%) off, and orders only 16 of 21 clear pairs rightly, so it doesn't predict selectivities. Its 22 activation energies are 30 kJ/mol (51%) too low on average. No molecule tested an oxidation, fluoride's attack on Si, or any bond of Si or Ge but Si–O, and nothing tested HfO₂, ZrO₂, a low-k film or any III–V compound but AlN. For metals, ωB97M-V's barriers are 15 kJ/mol (29%) too low on average for eight exchanges on dissolved Al and Ga. Against nine etch rates of metals' oxides they are 44 (54%) too low, and order only 8 of 14 clear pairs rightly. In our own tests, three new searches in place of the one, with an earlier and less thorough way of following them up, moved 102 barriers by 4 kJ/mol (6%) on average, 13 of them by over 10, and by at most 26. Converging and vibrating the structures again in a triple-zeta basis on every atom moved 21 smaller cases' barriers by 1.2 kJ/mol (1.4%) on average, and by at most 4. The forces leave out the grid's response. Adding it, on a finer grid, moved 34 structures' free energies by 0.3 kJ/mol on average (0.4% of a typical barrier), and by at most 3.", "separate_reactants": {"about": "The zero of every level is the cluster alone at 1 mol/L, and the etchant together with its waters at 1 mol/L, each in the continuum. The cluster's form has NH₂(In) and NH₂(In)(In) in place of the named form's NH(In)(In) and NH₃(In), since none was found that is clearly lower by ωB97M-V. Its metal has taken up no more water there, so the other levels include any that it then binds. The etchant's waters are arranged as in a further search, for forms with fewer hydrogen bonds, whose softer vibrations lower the free energy. ", "cluster": {"centre": "In6", "centre's_charge": 1.43, "centre's_neighbours": [{"atoms": "In6–N5", "group": "NH₂(In), which leaves", "length_ang": 2.239, "bond_order": 0.39, "charge": -1.03, "hydrogen_bonds_accepted": 0}, {"atoms": "In6–N7", "group": "NH₂", "length_ang": 2.124, "bond_order": 0.66, "charge": -1.1, "hydrogen_bonds_accepted": 0, "angle_from_the_leaving_atom": 110}, {"atoms": "In6–N8", "group": "NH₂", "length_ang": 2.139, "bond_order": 0.59, "charge": -1.07, "hydrogen_bonds_accepted": 1, "angle_from_the_leaving_atom": 99}, {"atoms": "In6–N9", "group": "NH₂", "length_ang": 2.122, "bond_order": 0.65, "charge": -1.1, "hydrogen_bonds_accepted": 0, "angle_from_the_leaving_atom": 103}], "highest_filled_eV": -8.702, "lowest_empty_eV": 0.218}, "etchant_with_its_waters": {"molecules": "HF₂⁻ + 3 H₂O", "highest_filled_eV": -11.33, "imaginary_modes_counted_as_real_per_cm": ["52i"]}}, "mechanism": "binding first: the metal takes a new group, beside its waters or in place of one, and the bond breaks afterwards", "lowest_path_found": [{"point": "the reactants' complex", "molecules": "In₂H₂₂N₇O₃⁺ + 2 F⁻", "free_energy_at_25_C_kJ_per_mol": {"ωB97M-V": -173.4, "PBE0-D3(BJ)": -160.4, "r²SCAN-D4": -188.3, "LC-ωPBE-D3(BJ)": -179.1, "ωB97M-V in C-PCM": -150.9}, "energy_without_thermal_terms_by_ωB97M-V_kJ_per_mol": -283.1, "centre": "In6", "centre's_charge": 1.47, "centre's_neighbours": [{"atoms": "In6–N5", "group": "NH₂(In), which leaves", "length_ang": 2.259, "bond_order": 0.39, "charge": -1.02, "hydrogen_bonds_accepted": 0}, {"atoms": "In6–N7", "group": "NH₃", "length_ang": 2.305, "bond_order": 0.33, "charge": -0.84, "hydrogen_bonds_accepted": 0, "angle_from_the_leaving_atom": 94}, {"atoms": "In6–N8", "group": "NH₃", "length_ang": 2.334, "bond_order": 0.3, "charge": -0.83, "hydrogen_bonds_accepted": 0, "angle_from_the_leaving_atom": 85}, {"atoms": "In6–N9", "group": "NH₃", "length_ang": 2.34, "bond_order": 0.3, "charge": -0.83, "hydrogen_bonds_accepted": 0, "angle_from_the_leaving_atom": 89}, {"atoms": "In6–O12", "group": "OH", "length_ang": 2.172, "bond_order": 0.46, "charge": -1.06, "hydrogen_bonds_accepted": 0, "angle_from_the_leaving_atom": 92}, {"atoms": "In6–O14", "group": "OH", "length_ang": 2.164, "bond_order": 0.47, "charge": -1.06, "hydrogen_bonds_accepted": 0, "angle_from_the_leaving_atom": 178}]}, {"point": "saddle 1", "what": "Between the two ends of its descents, In6–F11 forms.", "unstable_mode_per_cm": "82i", "that_mode_mostly_changes": ["In6–F11"], "free_energy_at_25_C_kJ_per_mol": {"ωB97M-V": -159.4, "PBE0-D3(BJ)": -137.3, "r²SCAN-D4": -174.4, "LC-ωPBE-D3(BJ)": -158.1, "ωB97M-V in C-PCM": -136.3}, "energy_without_thermal_terms_by_ωB97M-V_kJ_per_mol": -268.4, "centre": "In6", "centre's_charge": 1.44, "centre's_neighbours": [{"atoms": "In6–N5", "group": "NH₂(In), which leaves", "length_ang": 2.187, "bond_order": 0.46, "charge": -1.0, "hydrogen_bonds_accepted": 0}, {"atoms": "In6–N7", "group": "NH₃", "length_ang": 2.394, "bond_order": 0.28, "charge": -0.83, "hydrogen_bonds_accepted": 0, "angle_from_the_leaving_atom": 86}, {"atoms": "In6–N8", "group": "NH₂", "length_ang": 2.115, "bond_order": 0.67, "charge": -1.1, "hydrogen_bonds_accepted": 0, "angle_from_the_leaving_atom": 153}, {"atoms": "In6–N9", "group": "NH₃", "length_ang": 2.368, "bond_order": 0.28, "charge": -0.82, "hydrogen_bonds_accepted": 0, "angle_from_the_leaving_atom": 91}, {"atoms": "In6–F11", "group": "F", "length_ang": 2.68, "bond_order": 0.13, "charge": -0.77, "hydrogen_bonds_accepted": 2, "angle_from_the_leaving_atom": 81}, {"atoms": "In6–O14", "group": "OH", "length_ang": 2.161, "bond_order": 0.47, "charge": -1.06, "hydrogen_bonds_accepted": 0, "angle_from_the_leaving_atom": 101}]}, {"point": "intermediate 1", "what": "an intermediate with the bond whole, and a new group other than water on the metal", "molecules": "In₂H₂₂N₇O₃F + F⁻", "free_energy_at_25_C_kJ_per_mol": {"ωB97M-V": -181.3, "PBE0-D3(BJ)": -157.2, "r²SCAN-D4": -197.1, "LC-ωPBE-D3(BJ)": -178.7, "ωB97M-V in C-PCM": -157.7}, "energy_without_thermal_terms_by_ωB97M-V_kJ_per_mol": -287.4, "centre": "In6", "centre's_charge": 1.46, "centre's_neighbours": [{"atoms": "In6–N5", "group": "NH₂(In), which leaves", "length_ang": 2.249, "bond_order": 0.41, "charge": -1.01, "hydrogen_bonds_accepted": 0}, {"atoms": "In6–N7", "group": "NH₃", "length_ang": 2.425, "bond_order": 0.26, "charge": -0.8, "hydrogen_bonds_accepted": 0, "angle_from_the_leaving_atom": 168}, {"atoms": "In6–N8", "group": "NH₂", "length_ang": 2.168, "bond_order": 0.54, "charge": -1.07, "hydrogen_bonds_accepted": 1, "angle_from_the_leaving_atom": 105}, {"atoms": "In6–N9", "group": "NH₃", "length_ang": 2.363, "bond_order": 0.29, "charge": -0.83, "hydrogen_bonds_accepted": 0, "angle_from_the_leaving_atom": 89}, {"atoms": "In6–F11", "group": "F", "length_ang": 2.203, "bond_order": 0.32, "charge": -0.75, "hydrogen_bonds_accepted": 1, "angle_from_the_leaving_atom": 88}, {"atoms": "In6–O14", "group": "OH", "length_ang": 2.173, "bond_order": 0.46, "charge": -1.05, "hydrogen_bonds_accepted": 0, "angle_from_the_leaving_atom": 90}]}, {"point": "saddle 2", "what": "Between the two ends of its descents, In6–N5 breaks.", "unstable_mode_per_cm": "122i", "that_mode_mostly_changes": ["N5–In6"], "free_energy_at_25_C_kJ_per_mol": {"ωB97M-V": -129.0, "PBE0-D3(BJ)": -108.1, "r²SCAN-D4": -144.9, "LC-ωPBE-D3(BJ)": -125.6, "ωB97M-V in C-PCM": -108.9}, "energy_without_thermal_terms_by_ωB97M-V_kJ_per_mol": -232.7, "centre": "In6", "centre's_charge": 1.49, "centre's_neighbours": [{"atoms": "In6–N5", "group": "NH₂(In), which leaves", "length_ang": 3.038, "bond_order": 0.1, "charge": -1.05, "hydrogen_bonds_accepted": 1}, {"atoms": "In6–N7", "group": "NH₃", "length_ang": 2.372, "bond_order": 0.28, "charge": -0.81, "hydrogen_bonds_accepted": 0, "angle_from_the_leaving_atom": 76}, {"atoms": "In6–N8", "group": "NH₂", "length_ang": 2.115, "bond_order": 0.62, "charge": -1.07, "hydrogen_bonds_accepted": 1, "angle_from_the_leaving_atom": 79}, {"atoms": "In6–N9", "group": "NH₃", "length_ang": 2.332, "bond_order": 0.32, "charge": -0.82, "hydrogen_bonds_accepted": 0, "angle_from_the_leaving_atom": 115}, {"atoms": "In6–F11", "group": "F", "length_ang": 2.116, "bond_order": 0.39, "charge": -0.75, "hydrogen_bonds_accepted": 0, "angle_from_the_leaving_atom": 157}, {"atoms": "In6–O14", "group": "OH", "length_ang": 2.098, "bond_order": 0.52, "charge": -1.03, "hydrogen_bonds_accepted": 1, "angle_from_the_leaving_atom": 66}], "other_imaginary_modes_counted_as_real_per_cm": ["30i"]}, {"point": "the products' complex", "molecules": "InH₁₁N₃O₂F + InH₁₁N₄O + F⁻", "free_energy_at_25_C_kJ_per_mol": {"ωB97M-V": -161.9, "PBE0-D3(BJ)": -141.6, "r²SCAN-D4": -178.1, "LC-ωPBE-D3(BJ)": -160.3, "ωB97M-V in C-PCM": -143.3}, "energy_without_thermal_terms_by_ωB97M-V_kJ_per_mol": -265.6, "centre": "In6", "centre's_charge": 1.5, "centre's_neighbours": [{"atoms": "In6–N5", "group": "NH₂(In), which leaves", "length_ang": 7.242, "bond_order": 0, "charge": -1.09, "hydrogen_bonds_accepted": 0}, {"atoms": "In6–N7", "group": "NH₃", "length_ang": 2.324, "bond_order": 0.31, "charge": -0.83, "hydrogen_bonds_accepted": 0}, {"atoms": "In6–N8", "group": "NH₃", "length_ang": 2.281, "bond_order": 0.34, "charge": -0.83, "hydrogen_bonds_accepted": 0}, {"atoms": "In6–N9", "group": "NH₃", "length_ang": 2.325, "bond_order": 0.3, "charge": -0.82, "hydrogen_bonds_accepted": 0}, {"atoms": "In6–F10", "group": "F", "length_ang": 2.15, "bond_order": 0.36, "charge": -0.77, "hydrogen_bonds_accepted": 0}, {"atoms": "In6–O12", "group": "OH", "length_ang": 2.153, "bond_order": 0.47, "charge": -1.06, "hydrogen_bonds_accepted": 0}, {"atoms": "In6–O14", "group": "OH", "length_ang": 2.152, "bond_order": 0.47, "charge": -1.05, "hydrogen_bonds_accepted": 0}]}], "barrier": {"at_25_C_kJ_per_mol": {"ωB97M-V": 52.3, "PBE0-D3(BJ)": 52.3, "r²SCAN-D4": 52.1, "LC-ωPBE-D3(BJ)": 53.5, "ωB97M-V in C-PCM": 51.1}, "range_over_the_methods_kJ_per_mol": 2.4, "that_range_as_percent_of_ωB97M-V's_barrier": 5, "by_ωB97M-V_it_runs": "from intermediate 1 to saddle 2", "its_parts_by_ωB97M-V_kJ_per_mol": {"energy_in_a_vacuum": 75.7, "the_continuum": -20.9, "zero_point_energy": -1.9, "thermal_enthalpy": -0.8, "minus_T_times_entropy": 0.4}, "the_same_rise_by_the_structures'_B3LYP-D4_kJ_per_mol": 51.8}, "rates": [{"celsius": 25, "barrier_by_ωB97M-V_kJ_per_mol": 52.3, "log10_of_the_rate_per_second_with_1_mol_per_L_of_etchant": {"ωB97M-V": 3.6, "PBE0-D3(BJ)": 3.6, "r²SCAN-D4": 3.7, "LC-ωPBE-D3(BJ)": 3.4, "ωB97M-V in C-PCM": 3.8}}, {"celsius": 80, "barrier_by_ωB97M-V_kJ_per_mol": 52.8, "log10_of_the_rate_per_second_with_1_mol_per_L_of_etchant": {"ωB97M-V": 5.1, "PBE0-D3(BJ)": 5.1, "r²SCAN-D4": 5.1, "LC-ωPBE-D3(BJ)": 5.0, "ωB97M-V in C-PCM": 5.2}}], "other_minima": [{"point": "intermediate 2", "what": "an intermediate with the bond whole, and a new group other than water on the metal", "molecules": "In₂H₂₂N₇O₃F + F⁻", "free_energy_at_25_C_kJ_per_mol": {"ωB97M-V": -179.0, "PBE0-D3(BJ)": -155.6, "r²SCAN-D4": -194.8, "LC-ωPBE-D3(BJ)": -177.2, "ωB97M-V in C-PCM": -160.0}, "energy_without_thermal_terms_by_ωB97M-V_kJ_per_mol": -283.3, "centre": "In6", "centre's_charge": 1.49, "centre's_neighbours": [{"atoms": "In6–N5", "group": "NH₂(In), which leaves", "length_ang": 2.211, "bond_order": 0.44, "charge": -1.01, "hydrogen_bonds_accepted": 0}, {"atoms": "In6–N7", "group": "NH₃", "length_ang": 2.28, "bond_order": 0.34, "charge": -0.85, "hydrogen_bonds_accepted": 0, "angle_from_the_leaving_atom": 91}, {"atoms": "In6–N8", "group": "NH₃", "length_ang": 2.347, "bond_order": 0.3, "charge": -0.83, "hydrogen_bonds_accepted": 0, "angle_from_the_leaving_atom": 88}, {"atoms": "In6–N9", "group": "NH₃", "length_ang": 2.34, "bond_order": 0.3, "charge": -0.82, "hydrogen_bonds_accepted": 0, "angle_from_the_leaving_atom": 87}, {"atoms": "In6–F11", "group": "F", "length_ang": 2.154, "bond_order": 0.37, "charge": -0.77, "hydrogen_bonds_accepted": 0, "angle_from_the_leaving_atom": 92}, {"atoms": "In6–O14", "group": "OH", "length_ang": 2.149, "bond_order": 0.48, "charge": -1.05, "hydrogen_bonds_accepted": 0, "angle_from_the_leaving_atom": 179}]}], "ways_into_side_wells": [{"from": "the reactants' complex", "to": "intermediate 2", "point": "saddle 3", "what": "Between the two ends of its descents, In6–F11 forms.", "unstable_mode_per_cm": "98i", "that_mode_mostly_changes": ["In6–F11"], "free_energy_at_25_C_kJ_per_mol": {"ωB97M-V": -140.5, "PBE0-D3(BJ)": -119.1, "r²SCAN-D4": -155.7, "LC-ωPBE-D3(BJ)": -138.4, "ωB97M-V in C-PCM": -116.2}, "energy_without_thermal_terms_by_ωB97M-V_kJ_per_mol": -250.5, "centre": "In6", "centre's_charge": 1.5, "centre's_neighbours": [{"atoms": "In6–N5", "group": "NH₂(In), which leaves", "length_ang": 2.156, "bond_order": 0.52, "charge": -1.0, "hydrogen_bonds_accepted": 0}, {"atoms": "In6–N7", "group": "NH₃", "length_ang": 2.306, "bond_order": 0.34, "charge": -0.84, "hydrogen_bonds_accepted": 0, "angle_from_the_leaving_atom": 89}, {"atoms": "In6–N8", "group": "NH₃", "length_ang": 2.241, "bond_order": 0.38, "charge": -0.83, "hydrogen_bonds_accepted": 0, "angle_from_the_leaving_atom": 140}, {"atoms": "In6–N9", "group": "NH₃", "length_ang": 2.324, "bond_order": 0.32, "charge": -0.81, "hydrogen_bonds_accepted": 0, "angle_from_the_leaving_atom": 97}, {"atoms": "In6–F11", "group": "F", "length_ang": 2.68, "bond_order": 0.13, "charge": -0.77, "hydrogen_bonds_accepted": 2, "angle_from_the_leaving_atom": 78}, {"atoms": "In6–O14", "group": "OH", "length_ang": 2.128, "bond_order": 0.52, "charge": -1.03, "hydrogen_bonds_accepted": 0, "angle_from_the_leaving_atom": 113}], "other_imaginary_modes_counted_as_real_per_cm": ["78i"]}], "net_reaction": {"about": "That bond's reaction with the neutral reagent, between separate molecules in the continuum with no explicit water, each at 1 mol/L but for water, which is pure. The form of [NH2][In]([NH2])(<-[NH3])[NH][In]([NH2])([NH2])<-[NH3] that is used has NH₂(In) and NH₂(In)(In) in place of the named form's NH(In)(In) and NH₃(In), since none was found that is clearly lower by ωB97M-V. Against eight measured equilibria, ωB97M-V's net reactions are 28 kJ/mol (109%) too favourable for the four in which HF replaces a borate's OH, and 6 (47%) off on average for the rest. Against the NBS tables (Wagman et al., J. Phys. Chem. Ref. Data 11, Suppl. 2, 1982), ωB97M-V in SMD hydrates a lone HF 14 kJ/mol (43%) too weakly, and a water 4 kJ/mol (16%) too strongly, which by itself makes the side with HF too high.", "smiles": "F + [NH2][In]([NH2])(<-[NH3])[NH][In]([NH2])([NH2])<-[NH3] >> [NH2][In]([NH2])(<-[NH3])[F] + [NH2][In]([NH2])([NH2])<-[NH3]", "free_energy_at_25_C_kJ_per_mol": {"ωB97M-V": -76.1, "PBE0-D3(BJ)": -68.1, "r²SCAN-D4": -78.6, "LC-ωPBE-D3(BJ)": -74.6, "CCSD(T)": -69.7, "ωB97M-V in C-PCM": -74.2}, "energy_without_thermal_terms_by_ωB97M-V_kJ_per_mol": -57.0}, "other_saddles_or_held_points": {"about": "These are the structures' own B3LYP-D4 energies, with no thermal terms, above the reactants' complex. None is on the paths above.", "list": [{"between": ["the products' complex", "a side reaction's product"], "is_a_saddle": true, "energy_kJ_per_mol": 80.9, "changing_bonds_ang": ["N–In 2.98", "In–N 2.38"]}, {"between": ["the reactants' complex", "the products' complex"], "is_a_saddle": true, "energy_kJ_per_mol": 82.3, "changing_bonds_ang": ["N–In 2.83", "In–F 2.23"]}, {"between": ["the products' complex", "intermediate 2"], "is_a_saddle": true, "energy_kJ_per_mol": 85.2, "changing_bonds_ang": ["N–In 3.28"]}]}, "starts_in_the_search": 11289, "series": ["M(NH₂)₂(NH₃)–NHM(NH₂)₂(NH₃), in which what changes is the element M", "In(NH₂)₂(NH₃)–NHIn(NH₂)₂(NH₃) with each etchant"], "structures_ang": {"the separate cluster": ["N 0.245 1.380 -2.375", "In -1.299 0.896 -1.040", "N -1.514 -1.340 -1.251", "N -3.253 1.619 -1.304", "N -0.511 0.775 1.001", "In 1.357 -0.446 1.177", "N 2.037 -0.434 3.188", "N 0.609 -2.314 0.450", "N 2.685 0.507 -0.177", "H 0.108 2.298 -2.804", "H 1.126 1.430 -1.854", "H -2.421 -1.682 -0.921", "H -1.415 -1.650 -2.221", "H -3.254 2.628 -1.477", "H -3.806 1.483 -0.453", "H -1.229 0.390 1.622", "H -0.330 1.720 1.353", "H 2.246 0.519 3.499", "H 1.309 -0.774 3.822", "H 0.276 -2.903 1.219", "H 1.354 -2.853 0.002", "H 3.616 0.613 0.233", "H -0.759 -1.803 -0.674", "H 2.822 -0.061 -1.017"], "the reactants' complex": ["N 1.939 -1.879 -0.564", "In 1.960 0.078 0.256", "N 2.001 1.095 -1.865", "N 1.945 -0.767 2.462", "N 0.065 1.063 0.652", "In -1.872 0.155 -0.073", "N -0.837 -1.337 -1.492", "N -1.589 -1.342 1.695", "N -1.848 1.657 -1.867", "F -0.340 0.313 3.540", "F -0.076 0.378 -3.581", "O -3.066 1.492 1.154", "O 3.696 1.225 0.651", "O -3.701 -0.768 -0.770", "H 2.476 -1.935 -1.434", "H 2.362 -2.559 0.072", "H 2.882 0.898 -2.346", "H 1.950 2.112 -1.770", "H 2.785 -0.525 2.992", "H 1.117 -0.380 2.967", "H 1.872 -1.787 2.476", "H 0.115 2.031 0.324", "H 1.229 0.808 -2.503", "H -1.459 -2.111 -1.728", "H -1.160 -0.802 2.477", "H -0.962 -2.117 1.467", "H -2.772 1.776 -2.286", "H -1.522 2.587 -1.595", "H -1.205 1.289 -2.597", "H -2.502 1.869 1.844", "H -0.053 1.108 1.673", "H 0.051 -1.729 -1.120", "H 4.021 1.043 1.544", "H -2.465 -1.751 2.023", "H -4.448 -0.354 -0.314", "H -0.592 -0.835 -2.366"], "saddle 1": ["N -0.609 -2.088 0.110", "In 0.211 -0.817 1.845", "N 2.337 -1.510 1.171", "N -2.009 -0.119 2.083", "N 0.410 1.016 0.534", "In -0.146 1.192 -1.573", "N 1.856 -0.044 -2.011", "N -1.067 0.486 -3.342", "N -1.908 2.673 -1.021", "F 1.739 -2.729 -1.277", "F -2.344 -0.041 -0.659", "O -0.064 -2.570 3.077", "O 0.950 0.247 3.582", "O 1.053 2.888 -2.169", "H 0.157 -2.370 -0.527", "H -1.087 -2.931 0.429", "H -0.424 -0.106 -3.874", "H 2.768 -2.137 1.853", "H -2.115 0.779 2.560", "H -2.624 -0.787 2.550", "H -2.318 -0.012 1.095", "H -0.090 1.756 1.036", "H 2.247 -2.021 0.269", "H 1.802 -1.058 -1.787", "H 2.985 -0.732 1.029", "H -1.294 -1.487 -0.379", "H -2.307 3.202 -1.799", "H -2.587 1.965 -0.721", "H -1.748 3.325 -0.251", "H 0.215 -2.362 3.980", "H 1.392 1.305 0.574", "H 2.105 0.040 -2.999", "H 1.208 1.143 3.323", "H -1.845 -0.120 -3.073", "H 0.510 3.688 -2.155", "H 2.642 0.340 -1.482"], "intermediate 1": ["N -0.344 -2.030 0.573", "In 0.217 -0.418 2.101", "N 2.346 -1.435 2.024", "N -1.917 0.567 1.888", "N 0.867 0.901 0.430", "In -0.341 1.113 -1.455", "N -1.296 1.718 -3.600", "N -1.824 -0.463 -1.331", "N 1.118 -0.402 -2.531", "F 2.209 -2.208 -0.671", "F -1.695 2.437 -0.331", "O -0.511 -1.765 3.631", "O 0.838 1.072 3.556", "O 0.892 2.804 -2.039", "H 0.524 -2.278 0.067", "H -0.759 -2.880 0.958", "H 3.113 -0.797 2.246", "H 2.440 -2.245 2.641", "H -2.223 1.002 2.760", "H -2.631 -0.117 1.631", "H -1.912 1.295 1.153", "H 0.959 1.844 0.816", "H 2.459 -1.758 1.042", "H -0.687 2.336 -4.141", "H -1.971 -0.865 -2.261", "H -1.000 -1.598 -0.123", "H 1.537 -1.071 -1.849", "H 0.636 -0.956 -3.243", "H 1.887 0.076 -3.005", "H -0.414 -1.343 4.497", "H 1.818 0.642 0.158", "H -1.492 0.898 -4.178", "H 0.572 0.784 4.442", "H -2.730 -0.065 -1.069", "H 1.503 2.996 -1.313", "H -2.185 2.209 -3.475"], "saddle 2": ["N -1.195 -1.505 0.585", "In 0.594 -0.626 1.775", "N 1.574 -2.838 1.713", "N -0.655 1.358 1.870", "N 1.597 -0.049 -0.062", "In -0.316 1.163 -2.086", "N 1.762 1.059 -3.224", "N -0.739 -0.897 -2.313", "N -2.461 1.591 -1.275", "F -3.197 0.415 1.127", "F -0.904 2.369 -3.722", "O 2.226 0.163 2.998", "O -0.480 -1.324 3.537", "O 0.509 2.546 -0.741", "H -1.406 -2.478 0.811", "H -2.031 -0.932 0.798", "H 0.895 -3.574 1.922", "H 1.977 -3.053 0.798", "H -0.361 1.988 1.114", "H -0.577 1.862 2.755", "H -1.650 1.119 1.709", "H 1.589 -0.835 -0.717", "H 2.328 -2.928 2.398", "H 1.712 0.565 -4.118", "H -1.600 -1.012 -2.855", "H -0.007 -1.362 -2.855", "H -3.153 1.303 -1.971", "H -2.720 1.131 -0.375", "H -2.585 2.598 -1.148", "H 1.986 0.118 3.934", "H 2.590 0.129 0.116", "H -1.029 -1.432 -0.440", "H 0.029 -1.089 4.326", "H 2.135 1.992 -3.415", "H 1.116 1.894 -0.330", "H 2.448 0.573 -2.642"], "the products' complex": ["N 1.781 0.831 -1.222", "In -0.147 1.577 -1.735", "N -0.564 -0.333 -3.096", "N 0.032 3.420 -0.181", "N -0.885 2.909 -3.208", "In 0.532 -1.797 2.112", "N -1.733 -2.103 1.693", "N 0.859 -1.782 -0.146", "N 0.073 0.474 1.929", "F 0.704 -3.939 2.022", "F -1.854 -1.827 -1.088", "O 2.646 -1.479 2.373", "O -1.620 0.851 -0.389", "O 0.048 -1.812 4.209", "H 2.347 0.675 -2.060", "H 2.308 1.501 -0.657", "H 0.289 -0.782 -3.433", "H -1.068 -1.010 -2.494", "H 0.544 3.162 0.666", "H 0.513 4.226 -0.586", "H -0.891 3.744 0.119", "H -0.700 2.562 -4.152", "H -1.145 -0.139 -3.914", "H -1.903 -2.048 0.669", "H -0.058 -1.895 -0.609", "H 1.462 -2.550 -0.444", "H -0.350 0.850 2.779", "H -0.572 0.662 1.133", "H 0.930 1.006 1.761", "H 2.863 -1.555 3.314", "H -0.430 3.824 -3.153", "H -2.317 -1.397 2.146", "H -1.783 -0.091 -0.609", "H 1.274 -0.887 -0.489", "H 0.869 -1.835 4.721", "H -2.056 -3.014 2.022"], "intermediate 2": ["N -1.233 -1.791 -0.423", "In -0.938 0.106 -1.450", "N -2.048 -0.861 -3.385", "N 1.093 -0.799 -2.304", "N 0.314 1.325 -0.009", "In 0.597 0.661 2.081", "N 0.973 -1.476 1.383", "N 2.905 0.972 1.796", "N -1.721 0.353 2.183", "F 3.133 -0.820 -0.342", "F 0.347 2.672 2.814", "O -0.804 1.747 -2.894", "O -2.800 0.881 -0.553", "O 0.822 -0.003 4.113", "H -1.175 -2.558 -1.098", "H -2.183 -1.842 -0.047", "H -3.043 -1.004 -3.197", "H -1.662 -1.775 -3.634", "H 1.850 -0.799 -1.590", "H 0.971 -1.765 -2.614", "H 1.435 -0.276 -3.113", "H 1.230 1.477 -0.437", "H -1.982 -0.267 -4.214", "H 1.121 -2.169 2.117", "H 3.151 0.368 0.985", "H 3.468 0.681 2.598", "H -1.963 -0.617 2.399", "H -2.150 0.933 2.907", "H -2.169 0.589 1.278", "H -0.356 2.486 -2.459", "H -0.113 2.254 0.026", "H 1.810 -1.442 0.775", "H -2.880 1.824 -0.755", "H 3.169 1.935 1.576", "H 0.678 0.756 4.697", "H 0.153 -1.756 0.786"], "saddle 3": ["N -0.548 -1.971 0.111", "In 0.460 -0.821 1.925", "N 2.485 -1.207 1.215", "N -1.839 -0.270 2.226", "N 0.409 1.214 0.829", "In 0.166 1.248 -1.314", "N 1.910 -0.250 -1.493", "N -0.796 0.067 -2.958", "N -1.590 2.769 -1.365", "F 0.461 -2.355 -2.615", "F -2.176 0.220 -0.514", "O 0.091 -2.685 3.032", "O 0.927 0.295 3.762", "O 1.427 2.671 -2.270", "H -1.304 -1.338 -0.200", "H -0.021 -2.219 -0.740", "H -0.393 -0.899 -2.941", "H 3.165 -0.752 1.832", "H -2.424 -1.041 2.552", "H -2.158 0.009 1.280", "H -1.984 0.513 2.865", "H -0.293 1.813 1.269", "H 2.705 -2.206 1.274", "H 2.249 -0.560 -0.551", "H -0.682 0.460 -3.894", "H -0.979 -2.828 0.461", "H -1.861 3.109 -2.291", "H -2.337 2.165 -1.001", "H -1.487 3.580 -0.752", "H 0.531 -2.616 3.891", "H 1.308 1.662 1.032", "H 1.567 -1.092 -1.989", "H 1.144 -0.341 4.459", "H -1.793 0.004 -2.741", "H 0.963 3.514 -2.370", "H 2.697 0.138 -2.016"]}, "run_times": ["search by a learned potential (OrbMol-v2) plus a model of solvation (36 atoms): 1,097 s on 32 vCPUs (AMD EPYC).", "convergence of saddles, with the descents to their ends, by B3LYP-D4 in C-PCM water, in PySCF, 9 runs (36 atoms): 845 to 2,975 s each on 16 vCPUs (AMD EPYC, Intel Xeon).", "relaxation of the lowest candidates by B3LYP-D4 in C-PCM water, in PySCF, 6 runs (36 atoms): 654 to 1,123 s each on 16 vCPUs (AMD EPYC, Intel Xeon).", "search by a learned potential (OrbMol-v2) plus a model of solvation, 9 runs (12 to 36 atoms): 62 to 1,432 s each on 16 vCPUs (AMD EPYC, Intel Xeon).", "vibrations by B3LYP-D4 in C-PCM water, in PySCF, 7 runs (36 atoms): 1,538 to 2,273 s each on 32 vCPUs (AMD EPYC, Intel Xeon).", "def2-TZVPD single points in PySCF, in four functionals in SMD water, and in ωB97M-V also in C-PCM and a vacuum, 13 runs (36 atoms): 1,040 to 1,733 s each on 8 vCPUs (AMD EPYC, Intel Xeon).", "relaxation of the lowest candidates by B3LYP-D4 in C-PCM water, in PySCF, 2 runs (24 atoms): 383 to 536 s each on 8 vCPUs (AMD EPYC, Intel Xeon).", "vibrations by B3LYP-D4 in C-PCM water, in PySCF, 2 runs (24 atoms): 663 to 1,068 s each on 16 vCPUs (AMD EPYC).", "def2-TZVPD single points in PySCF, in four functionals in SMD water, and in ωB97M-V also in C-PCM and a vacuum, 7 runs (2 to 24 atoms): 11 to 888 s each on 4 vCPUs (AMD EPYC, Intel Xeon).", "relaxation of the lowest candidates by B3LYP-D4 in C-PCM water, in PySCF, 7 runs (2 to 14 atoms): 12 to 189 s each on 4 vCPUs (AMD EPYC, Intel Xeon).", "vibrations by B3LYP-D4 in C-PCM water, in PySCF, 6 runs (2 to 14 atoms): 7 to 354 s each on 4 vCPUs (AMD EPYC, Intel Xeon).", "search by a learned potential (OrbMol-v2) plus a model of solvation (2 atoms): 11 s on 4 vCPUs (AMD EPYC)."]}